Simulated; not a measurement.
{"formula": "MgIn12Sn3", "space_group": "P4/mmm", "property": "electric field gradients and quadrupole couplings", "method": {"name": "r²SCAN", "program": "dft", "known_error": "In our tests on 74 crystals, 83 quadrupole couplings of various elements lay typically 10% from the measured ones, and within 25% four times in five, though small ones can be far off."}, "notes": ["The gradients are for atoms at rest. Vzz is the tensor's principal value of largest size. A coupling is the size of eQVzz/h, for the isotope's tabulated quadrupole moment Q (Stone, IAEA, INDC(NDS)-0833, 2021). A site's number counts its element's sites in the structure's order.", "Spin–orbit coupling is left out, which can move the gradients at and beside In and Sn. In our tests it moved some heavy elements' by next to nothing, and Bi's in Bi₂Se₃ by over half.", "The remaining notes are on the crystal's structure and ground state.", "r²SCAN puts grey tin, the reference for Sn, about 0.1 eV per atom too far below white tin, the metal (against the real difference in Mehl et al., arXiv:2010.07168). So a metal's formation energy can be about 0.1 eV too high for each Sn atom, as our fit to measured intermetallics also finds, with a wide scatter. That changes its energy above the hull only where elemental Sn is a competing phase."], "caution": "Some of these results are doubtful; see the notes after them.", "structure": {"cell": {"a": 4.539, "c": 20.242}, "sites": [["Mg", "1a", 0, 0, 0], ["In", "1c", 0.5, 0.5, 0], ["In", "1d", 0.5, 0.5, 0.5], ["In", "2h", 0.5, 0.5, 0.2444], ["In", "4i", 0, 0.5, 0.1175], ["In", "4i", 0, 0.5, 0.3719], ["Sn", "1b", 0, 0, 0.5], ["Sn", "2g", 0, 0, 0.2434]], "relaxed_in": "r²SCAN", "starting_structure": "a calculated one from the Alexandria database"}, "values": {"sites": {"Mg": {"Vzz_1e21_V_per_m2": null}, "In1": {"Vzz_1e21_V_per_m2": 6.73, "asymmetry": 0.0, "Vzz_axis": "along c", "isotope": "115In", "quadrupole_coupling_size_MHz": 126, "highest_NQR_line_MHz": 20.9}, "In2": {"Vzz_1e21_V_per_m2": 5.6, "asymmetry": 0.0, "Vzz_axis": "along c", "isotope": "115In", "quadrupole_coupling_size_MHz": 105, "highest_NQR_line_MHz": 17.4}, "In3": {"Vzz_1e21_V_per_m2": 5.02, "asymmetry": 0.0, "Vzz_axis": "along c", "isotope": "115In", "quadrupole_coupling_size_MHz": 93.7, "highest_NQR_line_MHz": 15.6}, "In4": {"Vzz_1e21_V_per_m2": -2.18, "asymmetry": 0.83, "Vzz_axis": "at right angles to c", "isotope": "115In", "quadrupole_coupling_size_MHz": 40.7, "highest_NQR_line_MHz": 6.39}, "In5": {"Vzz_1e21_V_per_m2": 3.82, "asymmetry": 0.02, "Vzz_axis": "along c", "isotope": "115In", "quadrupole_coupling_size_MHz": 71.3, "highest_NQR_line_MHz": 11.9}, "Sn1": {"Vzz_1e21_V_per_m2": 4.89, "asymmetry": 0.0}, "Sn2": {"Vzz_1e21_V_per_m2": 4.95, "asymmetry": 0.0}}}, "ground_state": {"method": "r²SCAN", "program": "dft", "energy_above_hull_meV_per_atom": 54, "magnetic_order": "none"}, "notes_on_the_results": {"notes": ["In 10²¹ V/m², Vzz comes out as +0.13 (asymmetry 0.00) at Mg. That isn't given as a value, since it changes much with the k-points.", "At In2, a coarser mesh of k-points changes the gradient by 9%.", "At In4, a coarser mesh of k-points changes the gradient by 12%.", "At In5, a coarser mesh of k-points changes the gradient by 7%.", "By Löwdin's projections, In1's p orbital along the axis of Vzz holds 0.57 electrons, and the two across it 0.78 each on average; In2's p orbital along the axis of Vzz holds 0.52 electrons, and the two across it 0.58 each on average; In3's p orbital along the axis of Vzz holds 0.52 electrons, and the two across it 0.58 each on average. These counts move charge from anions to cations, so they compare only between sites with like neighbours, and to about 0.03 electron. In our tests such counts followed large changes of a gradient, but not always those of about 10%.", "At Sn1 and Sn2, a coarser mesh of k-points may change the gradient by up to a quarter, or by 0.04 × 10²¹ V/m² where it is small.", "Where the asymmetry is near 1, Vzz's sign and axis say little."]}, "run_times": {"this_property": ["r²SCAN single point with electric field gradients, 2 runs (16 atoms): 12 s (256 k-points) and 21 s (484 k-points) on 16 vCPUs.", "r²SCAN single point (16 atoms, 512 k-points): 35 s on 16 vCPUs (Intel Xeon).", "Together these used 18 vCPU-minutes."]}}